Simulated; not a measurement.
{"formula": "NaSrP", "space_group": "P-62m", "property": "Seebeck coefficient against doping and temperature", "of": {"carriers": "holes"}, "method": {"name": "Boltzmann equation at a constant relaxation time, on HSE06's bands with spin–orbit coupling, as our own script fitted them to its levels and r²SCAN's", "program": "The DFT code and BoltzTraP2 26.3.1", "known_error": "In our only tests with gaps over 1 eV in r²SCAN, on three oxides and TiCoSb, whose gaps reach 2.2 eV, it fell short of all 14 measured coefficients, typically by a third."}, "notes": ["BoltzTraP2 interpolated the bands from 69 k-points that symmetry leaves distinct, and misses further points near the edges by about 4 meV.", "Each mass is that of one parabolic band with as many holes and the same conductivity or Seebeck coefficient.", "The values without an axis are for grains of all orientations side by side.", "While one sign of carrier conducts, the coefficient depends on how the relaxation time changes with energy, and not on its length. The second set of values has scattering in proportion to the density of states, which in doped crystals missed measurements by more, nearly always falling short, and sometimes had the wrong sign.", "Doping only moves the Fermi level in the static crystal's bands, which is crude at 10²¹ per cm³. Phonon drag and polarons are left out, and whether the crystal can be so doped or so heated isn't calculated.", "The remaining notes are on the crystal's structure and ground state.", "The gap in r²SCAN+rVV10 is typically 20 to 30% too narrow, by our tests."], "structure": {"cell": {"a": 7.631, "c": 4.47}, "sites": [["Na", "3f", 0.2417, 0, 0], ["Sr", "3g", 0.5848, 0, 0.5], ["P", "1b", 0, 0, 0.5], ["P", "2c", "1/3", "2/3", 0]], "relaxed_in": "r²SCAN+rVV10", "starting_structure": "a calculated one from the Materials Project"}, "values": {"net_doping_per_cm3": [1e+18, 1e+19, 1e+20, 1e+21], "seebeck_coefficient_microvolt_per_K": {"300 K": [440, 247, 89, 82], "600 K": [577, 381, 211, 141], "900 K": [701, 504, 318, 184]}, "seebeck_coefficient_with_scattering_by_density_of_states_microvolt_per_K": {"300 K": [376, 186, 27, -53], "600 K": [481, 285, 101, -20], "900 K": [567, 369, 178, 27]}, "seebeck_coefficient_by_axis_microvolt_per_K": {"a": {"300 K": [454, 262, 109, 40], "600 K": [584, 388, 210, 98], "900 K": [685, 488, 299, 154]}, "c": {"300 K": [436, 242, 82, 99], "600 K": [574, 379, 211, 154], "900 K": [706, 509, 324, 192]}}, "conductivity_over_relaxation_time_1e18_per_ohm_m_s": {"300 K": [0.056, 0.54, 4.0, 15], "600 K": [0.033, 0.32, 2.7, 14], "900 K": [0.02, 0.2, 1.8, 13]}, "conductivity_over_relaxation_time_by_axis_1e18_per_ohm_m_s": {"a": {"300 K": [0.018, 0.18, 1.5, 6.5], "600 K": [0.012, 0.12, 1.0, 5.2], "900 K": [0.007, 0.069, 0.65, 4.3]}, "c": {"300 K": [0.13, 1.3, 8.9, 33], "600 K": [0.074, 0.72, 6.0, 33], "900 K": [0.045, 0.45, 4.2, 31]}}, "fermi_level_below_the_valence_band_top_eV": {"300 K": [-0.07, -0.01, 0.09, 0.24], "600 K": [-0.22, -0.1, 0.03, 0.2], "900 K": [-0.42, -0.24, -0.05, 0.15]}, "conductivity_mass_in_electron_masses": {"300 K": [0.51, 0.52, 0.71, 1.9], "600 K": [0.86, 0.88, 1.1, 1.9], "900 K": [1.4, 1.4, 1.5, 2.1]}, "seebeck_mass_in_electron_masses": {"300 K": [0.66, 0.66, 0.68, 2.9], "600 K": [0.95, 0.97, 1.1, 2.8], "900 K": [1.7, 1.7, 1.8, 2.8]}, "highest_power_factor_over_relaxation_time_1e10_W_per_m_K2_s": {"300 K": 10, "600 K": 29, "900 K": 45}, "doping_at_that_power_factor_per_cm3": {"300 K": 1e+21, "600 K": 1e+21, "900 K": 1e+21}, "seebeck_coefficient_at_that_power_factor_microvolt_per_K": {"300 K": 82, "600 K": 141, "900 K": 184}, "with_a_coefficient_of_at_least_100_microvolt_per_K": {"highest_power_factor_over_relaxation_time_1e10_W_per_m_K2_s": {"300 K": 4.0}, "doping_at_that_power_factor_per_cm3": {"300 K": 3e+19}, "seebeck_coefficient_at_that_power_factor_microvolt_per_K": {"300 K": 159}}, "gap_of_these_bands_eV": 2.03}, "ground_state": {"method": "r²SCAN+rVV10", "program": "dft", "energy_above_hull_meV_per_atom": 0, "magnetic_order": "none"}, "notes_on_the_results": {"notes": ["The bands are r²SCAN's, corrected by a fit to HSE06's own levels at 51 k-points. Near the edges the fit misses a point that is left out of it by about 19 meV, on average.", "The bands have a gap of 2.03 eV, against a gap of 1.78 eV in r²SCAN with spin–orbit coupling.", "Within 0.3 eV of their top, the valence bands have maxima at Γ (one valley), at Γ (one valley, 0.20 eV lower), at Γ (one valley, 0.24 eV lower) and at K (2 valleys, 0.28 eV lower). Valleys with a barrier of under 15 meV between them count as one.", "The highest power factor is sought among the dopings of 10¹⁷ to 10²¹ per cm³ that give the coefficient the carriers' own sign, and leave the Fermi level within 0.5 eV of the gap. At 300, 600 and 900 K it is still rising at one of those limits. At 300 K its coefficient is under 100 μV/K in size, so the carriers' own conduction of heat would leave a poor thermoelectric."]}, "run_times": {"this_property": ["r²SCAN single point, 2 runs (9 atoms): 6 s (45 k-points) and 9 s (225 k-points) on 4 vCPUs (AMD EPYC).", "r²SCAN single point with band energies, 2 runs (9 atoms, 45 k-points): 6 s (bands at 3 k-points) and 13 s (bands at 47 k-points) on 4 vCPUs (AMD EPYC).", "r²SCAN+SOC single point with band energies, 3 runs (9 atoms, 45 k-points): from 11 s (bands at 25 k-points) to 19 s (bands at 51 k-points) on 16 vCPUs (AMD EPYC), summing to 44 s.", "r²SCAN+SOC single point with band energies, 3 runs (9 atoms, 45 k-points): from 13 s (bands at 3 k-points) to 21 s (bands at 9 k-points) on 4 vCPUs (AMD EPYC), summing to 51 s.", "Gaussian-process model of a hybrid's correction to the bands, 4 runs: 1 to 3 s each on 4 vCPUs (AMD EPYC), summing to 8 s.", "HSE06+SOC single point with band energies, 3 runs (9 atoms, 45 k-points, light settings): from 2.1 min (bands at 12 k-points) to 3.3 min (bands at 18 k-points) on 16 vCPUs (AMD EPYC), summing to 7.6 min.", "BoltzTraP2, band interpolation and Boltzmann transport (9 atoms, 20 bands, 69 irreducible k-points): 18 s on 4 vCPUs (AMD EPYC).", "BoltzTraP2, band interpolation and search for valleys (9 atoms, 20 bands, 69 irreducible k-points): 13 s on 4 vCPUs (AMD EPYC).", "Together these used 2.4 vCPU-hours."]}}